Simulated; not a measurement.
{"formula": "Sr10O(PO4)6", "space_group": "P3", "property": "dielectric response", "method": {"name": "r²SCAN perturbation theory, at 0 K", "program": "dft", "known_error": "In our tests against measurements, in r²SCAN, electronic permittivities of main-group and closed-shell compounds were typically 4% too high (65 crystals)."}, "notes": ["The indices and the reflectance, at normal incidence, hold well below the gap and above the vibrations, and the polarisability is by Clausius and Mossotti's relation. A single permittivity is a mean over directions, and the single index and the reflectance follow from the mean electronic permittivity. The principal indices are listed lowest first, and the birefringence is their spread.", "Tensors have x along a and y in the plane of a and b, and a Born tensor is that of the atom at its site's listed position, with a row for each direction of the field. An element's sites are numbered in the structure's order.", "The listed frequencies are harmonic, at Γ and transverse, with each degenerate set given once, and a negative one is imaginary. Stability away from Γ wasn't calculated.", "The remaining notes are on the crystal's structure and ground state.", "The gap in r²SCAN is typically 20 to 30% too narrow, by our tests."], "caution": "Some of these results are doubtful; see the notes after them.", "values": {"static_permittivity": null, "electronic_permittivity": 2.78, "ionic_permittivity": null, "refractive_index": 1.67, "principal_refractive_indices": [1.666, 1.666, 1.667], "birefringence": 0.001, "reflectance_below_the_gap": 0.062, "electronic_polarisability_Å3_per_formula_unit": 53.0, "static_permittivity_tensor": null, "electronic_permittivity_tensor": [[2.78, 0, 0], [0, 2.78, 0], [0, 0, 2.78]], "born_charges_e": [{"site": "Sr1", "mean": 2.47, "tensor": [[2.47, -0.06, 0], [0.06, 2.47, 0], [0, 0, 2.48]]}, {"site": "Sr2", "mean": 2.53, "tensor": [[2.41, -0.1, 0], [0.1, 2.41, 0], [0, 0, 2.76]]}, {"site": "Sr3", "mean": 2.44, "tensor": [[2.45, -0.02, 0], [0.02, 2.45, 0], [0, 0, 2.42]]}, {"site": "Sr4", "mean": 2.48, "tensor": [[2.4, -0.04, 0], [0.04, 2.4, 0], [0, 0, 2.64]]}, {"site": "Sr5", "mean": 2.52, "tensor": [[2.12, 0.07, 0.07], [0.03, 2.7, 0.05], [0.08, 0.05, 2.73]]}, {"site": "Sr6", "mean": 2.42, "tensor": [[2.42, 0.03, -0.07], [-0.01, 2.62, -0.22], [-0.03, -0.2, 2.22]]}, {"site": "P1", "mean": 3.25, "tensor": [[3.2, 0.05, 0], [0.05, 3.5, -0.06], [0.01, -0.13, 3.06]]}, {"site": "P2", "mean": 3.27, "tensor": [[3.51, -0.07, 0.01], [-0.2, 3.16, 0.01], [-0.06, 0, 3.14]]}, {"site": "O1", "mean": -2.2, "tensor": [[-2.5, 0.05, 0], [-0.05, -2.5, 0], [0, 0, -1.6]]}, {"site": "O2", "mean": -1.76, "tensor": [[-1.45, -0.04, 0], [0, -1.57, -0.4], [0.03, -0.39, -2.25]]}, {"site": "O3", "mean": -1.77, "tensor": [[-2.17, -0.36, -0.16], [-0.4, -1.77, -0.05], [-0.18, -0.04, -1.36]]}, {"site": "O4", "mean": -1.81, "tensor": [[-1.44, -0.22, 0], [-0.24, -2.6, -0.04], [-0.01, -0.01, -1.38]]}, {"site": "O5", "mean": -1.8, "tensor": [[-1.35, -0.22, 0.02], [-0.26, -2.63, -0.03], [0.01, -0.01, -1.42]]}, {"site": "O6", "mean": -1.74, "tensor": [[-2.15, 0.34, 0.07], [0.42, -1.74, -0.08], [0.05, -0.1, -1.33]]}, {"site": "O7", "mean": -1.71, "tensor": [[-1.42, 0.06, 0], [0.07, -1.6, -0.42], [0.03, -0.45, -2.11]]}, {"site": "O8", "mean": -1.7, "tensor": [[-1.33, 0.02, 0.19], [0.04, -1.8, 0.43], [0.18, 0.41, -1.98]]}, {"site": "O9", "mean": -1.75, "tensor": [[-1.66, -0.15, -0.37], [-0.1, -1.38, -0.12], [-0.37, -0.11, -2.21]]}], "infrared_active_frequencies_cm-1": [-17, 56, 64, 83, 85, 92, 102, 108, 108, 112, 113, 118, 121, 128, 131, 139, 142, 149, 153, 160, 165, 169, 172, 173, 178, 187, 191, 194, 197, 198, 204, 214, 218, 218, 223, 225, 230, 233, 237, 246, 249, 252, 253, 391, 407, 409, 425, 430, 430, 452, 453, 464, 547, 548, 563, 566, 566, 573, 574, 581, 584, 588, 591, 595, 938, 940, 946, 947, 1005, 1010, 1021, 1024, 1025, 1033, 1033, 1041, 1049, 1059, 1069, 1108], "permittivity_that_each_adds": null, "other_optical_frequencies_cm-1": [], "highest_polar_longitudinal_frequency_cm-1": 1111}, "structure": {"cell": {"a": 9.744, "c": 7.264}, "sites": [["Sr", "1a", 0, 0, 0], ["Sr", "1a", 0, 0, 0.4913], ["Sr", "1b", "1/3", "2/3", 0.0292], ["Sr", "1b", "1/3", "2/3", 0.5213], ["Sr", "3d", 0.4107, 0.3492, 0.7672], ["Sr", "3d", 0.4299, 0.1086, 0.2547], ["P", "3d", 0.027, 0.3039, 0.7613], ["P", "3d", 0.0727, 0.7083, 0.2644], ["O", "1c", "2/3", "1/3", 0.164], ["O", "3d", 0.038, 0.611, 0.0851], ["O", "3d", 0.0954, 0.8799, 0.7281], ["O", "3d", 0.1448, 0.4837, 0.7727], ["O", "3d", 0.1833, 0.1831, 0.254], ["O", "3d", 0.1952, 0.4496, 0.2867], ["O", "3d", 0.3054, 0.0687, 0.94], ["O", "3d", 0.3649, 0.0951, 0.6074], ["O", "3d", 0.4063, 0.4075, 0.4288]], "relaxed_in": "r²SCAN", "starting_structure": "a calculated one from the Materials Project"}, "ground_state": {"method": "r²SCAN", "program": "dft", "energy_above_hull_meV_per_atom": 14, "magnetic_order": "none"}, "notes_on_the_results": {"notes": ["The static permittivity is too unsure to count as a result. A polar vibration, at 17i cm⁻¹, is too near zero to tell whether the crystal would distort, since for such a vibration a real frequency under 24 cm⁻¹ can't be told from an imaginary one. From the electrons and the real vibrations alone, the static permittivity would be 10.3 in the plane of a and b and 8.76 along c, with a mean of 9.76. That leaves out a polar vibration that came out imaginary or at zero, so a real crystal's value may be far higher for a field along that vibration's dipole.", "The lowest optical vibration's kinetic energy is 50% Sr and 46% O, and the highest one's 56% O and 44% P.", "By site, the lowest vibration's kinetic energy is 24% O8, 20% Sr2 and 19% Sr5."]}, "run_times": {"this_property": ["r²SCAN DFPT Γ-point phonons, permittivity and Born charges with their ground state (41 atoms, 18 k-points, further k-points of its own for the field's response): 4.3 min on 16 vCPUs (Intel Xeon)."]}}